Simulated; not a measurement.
{"formula": "NaCa2Al2(PO4)2(OH)F4·2H2O", "space_group": "P2_1/m", "property": "lattice thermal conductivity", "of": {"temperature_K": 300}, "method": {"name": "the phonons' Boltzmann equation with three-phonon, four-phonon and isotope scattering, and wave-like tunnelling between branches, on forces from r²SCAN", "program": "The DFT code, phono3py 4.13 and FourPhonon 1.3, with our own scripts for the force constants", "known_error": "In our test of r²SCAN near 300 K on 44 crystals that are bonded in three dimensions, it lay typically 13% above single crystals' measured values and 50% above polycrystals', and one in ten was off by a factor of 2. None of those was a metal or a magnet, or held hydrogen."}, "notes": ["The conductivity is a mean over directions, for the perfect lattice as it is at 0 K, whether or not that survives to this temperature.", "The force constants were fitted to the forces in 70 randomly displaced supercells, with Born charges found by perturbation theory with r²SCAN.", "The strongest bonds set the cubic forces' share, which says little of a loosely held atom.", "The carriers' medians are weighted by the heat that each mode carries, and that of the free path needn't be the product of the other two. These medians follow whichever modes still carry the heat, so more scattering can raise them.", "Branches are counted from the lowest at each wavevector.", "The phonons' mesh has 63 wavevectors, and a listed mode's share of the heat is that of all its equivalent wavevectors together. The modes nearest Γ also stand for the longer waves that the mesh misses, so their shares, and those of the lowest frequencies, depend on the mesh.", "Tunnelling between branches is in the conductivity, and is left out of the shares of the heat and of the medians.", "Hydrogen's zero-point motion is large, and its effect on the force constants is left out. In our test, r²SCAN gave LiH 1.5 times its measured conductivity, and NaH 3 times a pressed pellet's.", "An element's sites are numbered in the order in which the structure lists them.", "Wavevectors q are in the reciprocal axes of the conventional cell.", "The remaining notes are on the crystal's structure and ground state.", "The gap in r²SCAN is typically 20 to 30% too narrow, by our tests."], "values": {"conductivity_W_per_m_K": 2.7, "conductivity_by_axis_W_per_m_K": {"a": 3.1, "b": 2.5, "c": 2.3}, "isotopically_pure_conductivity_W_per_m_K": 2.7, "conductivity_in_100_nm_grains_W_per_m_K": 2.2, "conductivity_by_axis_within_one_100_nm_grain_W_per_m_K": {"a": 2.5, "b": 2.2, "c": 2.0}, "frequency_below_which_heat_is_carried_in_100_nm_grains_cm-1": {"50%": 73, "90%": 219}, "percent_of_heat_by_the_lowest_three_branches_in_100_nm_grains": 62, "lattice_thermal_diffusivity_mm2_per_s": 1.0, "isochoric_heat_capacity_MJ_per_m3_K": 2.56, "heat_carriers": {"median_free_path_nm": 15, "median_speed_km_per_s": 3.3, "median_lifetime_ps": 5.0, "percent_of_heat_capacity_that_carries_half_the_heat": 0.71}, "frequency_below_which_heat_is_carried_cm-1": {"50%": 65, "90%": 193}, "percent_of_heat_by_frequency_cm-1": {"0 to 50": 22, "50 to 100": 53, "100 to 150": 11, "150 to 200": 5, "200 to 250": 3, "250 to 300": 2, "over 300": 5}, "percent_of_heat_by_branch": {"1": 29, "2": 31, "3": 9, "4": 5, "5": 3, "6": 1, "7 to 162": 22}, "modes_that_carry_the_most_heat": [{"branch": 3, "at": "q = (1/7, 0, 0)", "equivalent_wavevectors": 2, "frequency_cm-1": 58, "speed_km_per_s": 6.1, "lifetime_ps": 9.7, "percent_of_heat": 6.2}, {"branch": 2, "at": "q = (1/7, 0, 0)", "equivalent_wavevectors": 2, "frequency_cm-1": 35, "speed_km_per_s": 3.7, "lifetime_ps": 26, "percent_of_heat": 6.1}, {"branch": 2, "at": "q = (0, 1/3, 0)", "equivalent_wavevectors": 2, "frequency_cm-1": 43, "speed_km_per_s": 4.1, "lifetime_ps": 11, "percent_of_heat": 4.2}, {"branch": 1, "at": "q = (1/7, 1/3, 0)", "equivalent_wavevectors": 4, "frequency_cm-1": 53, "speed_km_per_s": 3.5, "lifetime_ps": 9.0, "percent_of_heat": 4.1}, {"branch": 2, "at": "q = (1/7, 1/3, 0)", "equivalent_wavevectors": 4, "frequency_cm-1": 53, "speed_km_per_s": 3.6, "lifetime_ps": 8.0, "percent_of_heat": 3.7}, {"branch": 1, "at": "q = (0, 0, 1/3)", "equivalent_wavevectors": 2, "frequency_cm-1": 45, "speed_km_per_s": 3.2, "lifetime_ps": 13, "percent_of_heat": 3.4}, {"branch": 2, "at": "q = (0, 0, 1/3)", "equivalent_wavevectors": 2, "frequency_cm-1": 50, "speed_km_per_s": 3.9, "lifetime_ps": 8.7, "percent_of_heat": 3.4}, {"branch": 1, "at": "q = (1/7, 0, −1/3)", "equivalent_wavevectors": 2, "frequency_cm-1": 50, "speed_km_per_s": 3.6, "lifetime_ps": 9.1, "percent_of_heat": 2.9}], "heat_capacity_weighted_anharmonic_linewidth_percent_of_frequency": 2.1, "cubic_forces_at_classical_thermal_displacements_percent_of_harmonic": 15, "four_phonon_percent_of_heat_carrying_phonons_scattering": 7, "tunnelling_percent_of_conductivity": 21}, "structure": {"cell": {"a": 5.434, "b": 10.684, "c": 9.465, "beta": 105.44}, "sites": [["Na", "2e", 0.2077, 0.25, 0.1886], ["Ca", "4f", 0.2415, 0.5828, 0.645], ["Al", "4f", 0.2257, 0.5938, 0.2418], ["H", "2e", 0.9642, 0.25, 0.6416], ["H", "4f", 0.1729, 0.5184, 0.9387], ["H", "4f", 0.2268, 0.1214, 0.895], ["P", "2e", 0.3697, 0.25, 0.5448], ["P", "2e", 0.6417, 0.25, 0.0097], ["O", "2e", 0.0816, 0.25, 0.4724], ["O", "2e", 0.3517, 0.25, 0.9741], ["O", "2e", 0.5219, 0.25, 0.4291], ["O", "2e", 0.7646, 0.25, 0.1763], ["O", "2e", 0.8977, 0.25, 0.728], ["O", "4f", 0.1326, 0.0421, 0.8558], ["O", "4f", 0.2612, 0.6337, 0.0565], ["O", "4f", 0.4414, 0.1317, 0.6443], ["F", "4f", 0.1401, 0.5317, 0.4035], ["F", "4f", 0.3396, 0.0587, 0.214]], "relaxed_in": "r²SCAN", "starting_structure": "a measured one from the Crystallography Open Database"}, "ground_state": {"method": "r²SCAN", "program": "dft", "energy_above_hull_meV_per_atom": 0, "magnetic_order": "none"}, "notes_on_the_results": {"notes": ["The conductivity would be 7% higher without four-phonon scattering, and unchanged in the relaxation-time approximation.", "Our own correction for the longest sound waves, which phono3py's mesh samples poorly, gives 18% of the conductivity.", "The grains' walls are taken to scatter every phonon. The conductivity in grains includes 0.55 W/(m K) of tunnelling, which was calculated again with the walls' scattering added to the modes' widths. The values by axis within one grain include tunnelling.", "Tunnelling isn't calculated again for the mean values without four-phonon scattering and with one isotope of each element, but is held at 0.55 W/(m K).", "By the fitted force constants, the lowest optical mode at Γ is 90 cm⁻¹, with 51% of its kinetic energy on O (20% on O7 and 11% on O2), 19% on Na and 11% on P (11% on P2); and the lowest mode of the waves that double the cell, at q = (0, 1/2, 0), is 57 cm⁻¹, moving the atoms mostly along a, with 37% of its kinetic energy on O, 17% on F, 16% on Ca, 13% on P and 12% on Al. A mode can be low because its atoms are heavy, so these shares needn't show which atom is held most loosely.", "A separate calculation of its harmonic spectrum, by frozen waves, found no imaginary mode at its own wavevectors."]}, "run_times": {"this_property": ["Drawing of randomly displaced supercells: 9 s on 4 vCPUs (AMD EPYC).", "r²SCAN single point, 74 runs: from 8 s (162 atoms, 1 k-point) to 87 s (216 atoms, 3 k-points) on 16 vCPUs, summing to 36 min.", "r²SCAN DFPT permittivity and Born charges with their ground state (54 atoms, 24 k-points, further k-points of its own for the field's response): 33 s on 16 vCPUs (AMD EPYC).", "phono3py and FourPhonon, phonon Boltzmann transport with three-phonon scattering and randomly sampled four-phonon processes, after a fit of force constants to given forces (54 atoms, 63 three-phonon q-points): 32 min on 16 vCPUs (AMD EPYC).", "Together these used 18 vCPU-hours."]}}